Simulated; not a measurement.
{"material": "amorphous SiO₂/largely crystalline HfO₂ with an oxide layer of 75% Ge and 25% Sr", "family": "dipole layers between amorphous silica and largely crystalline hafnia", "design": {"dopant": "Ge", "codopant": "Sr", "share": 25}, "added_cations_1e14_per_cm2": {"Ge": 5.44, "Sr": 1.81}, "method": "Learned potentials made this structure. NEP89 quenched the two films, and PET-MAD relaxed them, and then, with every mass set to 25 u, melted the middle of the stack at 5000 K, held it at 3200 K for 4.5 ps, cooled it to 1400 K in 9 ps and then to 100 K, and relaxed it. r²SCAN at 500 eV (PAW, Γ point, dipole correction) then relaxed it for up to 12 steps, towards 0.12 eV/Å. Atoms tagged 0 stayed where the potentials put them, and those tagged 2 moved as one body. The undoped stacks' and crystalline oxides' values were calculated beforehand in the DFT code, with the same PAW files. A threshold shift is the vacuum step of a blank, which is the same stack with a layer of HfO₂, less this stack's.", "check_against_measurements": "This method missed its check: for six elements, differences between mean shifts were 0.32 V off, where 0.25 was allowed and predicting no change gives 0.44. That supports a large change's direction, and not its size. The other quantities are unchecked. No measured shift was compared for Ge. Measured with Sr alone, in other stacks: the most negative of five caps of unknown dose (Kirsch et al., Applied Physics Letters, 2008), whose shifts were 0.25 to 0.6 V in size (Sivasubramani et al., VLSI Symposium 2007).", "limits": "There is no silicon channel, gate metal or fixed charge, and the layer was put at the interface by hand. The potentials have no explicit long-range electrostatics. PET-MAD's energies favour large dipoles more than r²SCAN's do, so it probably exaggerates differences between layers. The slab's free faces can set its gap. The melt's height is fixed by an assumed volume for each oxide, which the added thickness mostly repeats.", "note": "This is one small glass. Its step scatters from glass to glass by 0.6 to 1.2 V, depending on the layer, so only the mean of many is a prediction. A state's shares are as the DFT code divides it among the atoms, and another division would give other shares.", "zero_of_the_shifts": "The blank only adds HfO₂ to HfO₂, which should shift nothing, yet its vacuum step lies 0.26 ± 0.05 V from that of the stack with no layer, for an unknown cause. So the zero of these shifts is unsure by about that much, and those from the blank were mostly more negative than the measured ones.", "threshold_shift_of_all_cells_V": {"mean": -0.5, "standard_error": 0.07, "cells": 128, "mean_from_the_stack_with_no_layer": -0.235}, "r2SCAN": {"vacuum_step_hafnia_less_silica_eV": -1.587, "slab_gap_eV": 3.904, "highest_filled_state_shares": {"O": 0.94, "Si": 0.01, "Hf": 0.04, "Sr": 0.0, "Ge": 0.01}, "lowest_empty_state_shares": {"O": 0.54, "Si": 0.03, "Hf": 0.23, "Sr": 0.01, "Ge": 0.19}, "threshold_shift_V": -0.799, "largest_force_left_eV_per_angstrom": 0.142, "dopants": {"Ge": {"effective_coordination_number": 4.38, "oxygen_bond_angstrom": 1.796, "share_of_its_oxygens_on_Si": 0.41, "share_of_its_oxygens_on_Hf": 0.45}, "Sr": {"effective_coordination_number": 5.55, "oxygen_bond_angstrom": 2.521, "share_of_its_oxygens_on_Si": 0.36, "share_of_its_oxygens_on_Hf": 0.64}}, "Si_O_Si_bridges": 41, "oxygens_on_one_Si": 14, "O_O_bonds": 0}, "structure_from_the_learned_potentials": {"cell_angstrom": [10.5, 10.5, 29.0], "elements": "O Si Si Si O O O Si O O O Si Si O Si O Si Si Si O Si O O Si O O O Si Si O O O O O Si O O Si O O Si O O O O Si O O Si O O O O Si O Si O O O Si Si O O Si O O O O O O O O Hf O O Hf O O O O Hf O O Hf Hf O Hf O O O Hf O Hf O O O O O Hf O Hf O O O Hf O O Hf O O Hf Hf O O Hf O O O O Hf Hf O O O O Hf O Hf O O Hf O O O Hf O O O Hf O Hf O O Hf O O Sr O O O Sr O O O Ge Ge Ge O O Ge O Ge Ge O O O", "tags": "1110001111100100011011100101100111000101100000110010101100000111001000012121221112122112221111122121211122121111212222112211112222121122222211211111111111111111111111", "positions_angstrom": [[2.822, 8.114, 15.116], [4.392, 3.594, 11.311], [6.426, 7.314, 9.038], [1.159, 3.825, 5.857], [6.919, 7.622, 5.872], [6.469, 1.469, 6.094], [10.345, 4.329, 9.892], [9.858, 4.296, 11.458], [2.084, 5.406, 14.398], [7.834, 0.98, 11.163], [3.798, 10.424, 15.869], [8.874, 3.632, 6.182], [10.361, 4.846, 8.358], [5.469, 8.57, 16.674], [3.841, 4.795, 5.661], [1.033, 4.197, 7.444], [7.846, 0.888, 6.771], [7.128, 1.435, 9.69], [4.764, 9.887, 9.742], [4.77, 3.497, 5.262], [7.046, 4.585, 10.598], [9.78, 2.733, 11.848], [3.977, 3.719, 15.88], [8.081, 8.376, 6.756], [1.217, 0.791, 8.094], [8.336, 4.81, 11.524], [1.856, 8.238, 7.274], [3.42, 8.367, 13.636], [0.61, 10.401, 9.289], [8.982, 2.022, 6.476], [10.392, 9.069, 8.726], [5.732, 4.53, 11.506], [5.544, 8.446, 9.828], [9.736, 3.717, 17.914], [2.26, 1.358, 6.991], [3.602, 4.779, 7.26], [3.718, 9.927, 8.484], [9.441, 1.215, 11.506], [2.317, 4.683, 5.068], [7.207, 3.084, 9.834], [2.527, 10.345, 11.681], [7.567, 8.204, 8.316], [1.594, 2.268, 5.842], [10.159, 4.002, 5.231], [4.715, 6.122, 5.339], [6.066, 3.047, 6.145], [3.532, 7.107, 12.646], [5.69, 0.715, 9.655], [0.318, 7.854, 7.75], [0.245, 6.421, 8.523], [1.657, 9.912, 10.401], [8.157, 9.908, 6.215], [4.691, 2.162, 11.852], [4.162, 3.597, 8.202], [0.208, 5.014, 12.616], [5.404, 4.328, 15.276], [7.372, 3.883, 5.62], [3.384, 2.216, 7.803], [7.768, 0.681, 8.357], [3.17, 9.232, 7.108], [5.41, 7.195, 6.349], [4.01, 3.826, 9.745], [6.989, 6.014, 9.807], [5.14, 9.571, 15.464], [5.585, 6.609, 7.864], [2.811, 0.039, 6.214], [4.039, 10.098, 11.172], [9.612, 7.793, 6.629], [8.996, 4.578, 7.505], [4.389, 8.449, 6.417], [5.712, 3.369, 7.717], [9.368, 4.714, 15.14], [4.201, 10.467, 23.503], [1.262, 0.441, 15.162], [5.674, 10.468, 22.118], [2.955, 10.316, 19.715], [2.909, 8.725, 23.875], [8.194, 6.966, 21.924], [0.843, 2.862, 14.448], [7.032, 8.717, 20.333], [8.082, 3.705, 16.297], [8.197, 3.467, 21.925], [9.926, 0.515, 12.907], [4.201, 3.468, 23.506], [6.786, 5.22, 22.41], [1.648, 6.987, 18.371], [0.374, 5.325, 18.429], [5.669, 6.969, 22.116], [0.102, 1.717, 23.926], [0.102, 8.719, 23.928], [7.996, 0.395, 16.571], [9.596, 5.243, 20.076], [8.616, 3.491, 19.807], [7.004, 1.741, 20.147], [6.271, 5.026, 16.467], [2.948, 10.469, 21.917], [5.349, 8.716, 23.931], [1.708, 8.769, 20.242], [9.453, 3.467, 23.506], [6.566, 10.386, 15.227], [1.535, 5.222, 22.404], [9.593, 10.356, 17.839], [6.526, 3.251, 14.79], [1.74, 5.13, 20.208], [1.539, 1.72, 22.403], [0.417, 6.971, 22.113], [9.604, 6.905, 18.139], [6.789, 1.718, 22.411], [4.154, 8.481, 19.605], [7.391, 3.915, 18.289], [5.805, 5.144, 18.58], [8.336, 6.952, 19.818], [5.673, 3.469, 22.119], [7.042, 5.226, 20.329], [1.538, 8.72, 22.402], [0.422, 10.469, 22.112], [0.1, 5.219, 23.929], [5.347, 5.219, 23.932], [9.542, 8.719, 19.933], [8.605, 10.488, 19.819], [9.451, 6.968, 23.506], [8.199, 10.462, 21.925], [2.276, 1.696, 20.144], [7.2, 10.244, 18.336], [6.728, 6.966, 18.493], [5.835, 8.784, 18.612], [2.946, 3.47, 21.922], [9.456, 10.466, 23.505], [8.16, 5.22, 23.879], [8.162, 1.72, 23.88], [0.379, 8.617, 18.286], [2.906, 5.224, 23.875], [2.025, 10.11, 17.912], [4.347, 5.305, 20.121], [6.787, 8.718, 22.409], [2.942, 6.978, 21.92], [0.421, 3.47, 22.113], [2.91, 1.721, 23.874], [4.198, 6.97, 23.504], [5.35, 1.718, 23.932], [3.027, 6.827, 19.779], [3.884, 5.797, 17.738], [8.16, 8.718, 23.882], [3.157, 3.568, 19.862], [3.148, 4.326, 12.054], [8.952, 1.919, 15.865], [6.27, 1.346, 13.219], [2.204, 3.633, 18.102], [0.636, 8.694, 16.339], [4.898, 3.122, 18.888], [0.65, 1.816, 17.266], [6.718, 1.854, 17.179], [4.892, 9.046, 13.915], [4.795, 0.34, 18.947], [5.912, 1.687, 18.729], [2.837, 4.739, 16.766], [3.396, 5.498, 13.276], [2.005, 1.262, 12.31], [9.594, 1.72, 19.867], [2.137, 9.562, 15.965], [10.074, 0.818, 10.095], [0.466, 4.614, 14.378], [0.888, 1.292, 13.684], [4.921, 5.36, 14.134], [1.122, 5.038, 16.45], [2.347, 9.359, 12.939]]}, "structure_after_r2SCAN": {"cell_angstrom": [10.5, 10.5, 29.0], "elements": "O Si Si Si O O O Si O O O Si Si O Si O Si Si Si O Si O O Si O O O Si Si O O O O O Si O O Si O O Si O O O O Si O O Si O O O O Si O Si O O O Si Si O O Si O O O O O O O O Hf O O Hf O O O O Hf O O Hf Hf O Hf O O O Hf O Hf O O O O O Hf O Hf O O O Hf O O Hf O O Hf Hf O O Hf O O O O Hf Hf O O O O Hf O Hf O O Hf O O O Hf O O O Hf O Hf O O Hf O O Sr O O O Sr O O O Ge Ge Ge O O Ge O Ge Ge O O O", "tags": "1110001111100100011011100101100111000101100000110010101100000111001000012121221112122112221111122121211122121111212222112211112222121122222211211111111111111111111111", "positions_angstrom": [[2.286, 7.521, 14.872], [4.422, 3.453, 11.242], [6.448, 7.275, 9.04], [1.159, 3.825, 5.857], [6.919, 7.622, 5.872], [6.469, 1.469, 6.094], [10.318, 4.348, 9.931], [9.807, 4.189, 11.501], [2.006, 4.662, 14.581], [7.774, 0.869, 11.131], [3.417, 9.718, 15.736], [8.874, 3.632, 6.182], [10.361, 4.846, 8.358], [5.059, 7.842, 16.503], [3.841, 4.795, 5.661], [1.033, 4.197, 7.444], [7.846, 0.888, 6.771], [7.081, 1.4, 9.69], [4.75, 9.809, 9.74], [4.77, 3.497, 5.262], [7.008, 4.547, 10.623], [9.731, 2.612, 11.831], [3.658, 3.022, 15.812], [8.081, 8.376, 6.756], [1.217, 0.791, 8.094], [8.295, 4.735, 11.567], [1.856, 8.238, 7.274], [2.994, 7.78, 13.455], [0.582, 10.416, 9.262], [8.982, 2.022, 6.476], [10.392, 9.069, 8.726], [5.647, 4.533, 11.472], [5.537, 8.376, 9.844], [9.273, 3.001, 17.785], [2.26, 1.358, 6.991], [3.602, 4.779, 7.26], [3.718, 9.927, 8.484], [9.37, 1.114, 11.452], [2.317, 4.683, 5.068], [7.176, 3.045, 9.848], [2.5, 10.094, 11.691], [7.567, 8.204, 8.316], [1.594, 2.268, 5.842], [10.159, 4.002, 5.231], [4.715, 6.122, 5.339], [6.066, 3.047, 6.145], [3.064, 6.458, 12.556], [5.685, 0.604, 9.607], [0.318, 7.854, 7.75], [0.245, 6.421, 8.523], [1.669, 9.983, 10.344], [8.157, 9.908, 6.215], [4.916, 2.028, 11.613], [4.162, 3.597, 8.202], [0.109, 4.761, 12.807], [5.062, 3.61, 15.182], [7.372, 3.883, 5.62], [3.384, 2.216, 7.803], [7.768, 0.681, 8.357], [3.17, 9.232, 7.108], [5.41, 7.195, 6.349], [3.98, 3.857, 9.728], [7.018, 5.976, 9.806], [4.755, 8.872, 15.314], [5.585, 6.609, 7.864], [2.811, 0.039, 6.214], [4.047, 9.956, 11.217], [9.612, 7.793, 6.629], [8.996, 4.578, 7.505], [4.389, 8.449, 6.417], [5.712, 3.369, 7.717], [8.881, 3.996, 15.002], [3.71, 9.714, 23.348], [0.888, -0.16, 15.124], [5.183, 9.715, 21.963], [2.519, 9.567, 19.573], [2.418, 7.971, 23.72], [7.703, 6.213, 21.769], [0.581, 2.369, 14.563], [6.547, 7.967, 20.186], [7.68, 2.955, 16.186], [7.706, 2.714, 21.77], [9.88, 0.264, 12.741], [3.711, 2.714, 23.351], [6.295, 4.467, 22.254], [1.184, 6.247, 18.231], [-0.082, 4.594, 18.315], [5.178, 6.215, 21.961], [-0.388, 0.964, 23.771], [-0.389, 7.965, 23.773], [7.573, -0.371, 16.435], [9.118, 4.514, 19.932], [8.136, 2.754, 19.683], [6.517, 0.966, 20.002], [5.942, 4.294, 16.368], [2.457, 9.715, 21.762], [4.858, 7.963, 23.776], [1.234, 8.041, 20.078], [8.963, 2.714, 23.351], [6.186, 9.661, 15.052], [1.044, 4.469, 22.249], [9.166, 9.624, 17.754], [6.143, 2.507, 14.677], [1.248, 4.39, 20.075], [1.048, 0.966, 22.248], [-0.073, 6.218, 21.958], [9.139, 6.19, 18.003], [6.298, 0.964, 22.256], [3.692, 7.737, 19.467], [6.887, 3.074, 18.187], [5.341, 4.389, 18.41], [7.865, 6.219, 19.669], [5.183, 2.715, 21.964], [6.556, 4.472, 20.174], [1.047, 7.967, 22.246], [-0.068, 9.716, 21.957], [-0.391, 4.466, 23.773], [4.856, 4.466, 23.777], [9.072, 7.971, 19.819], [8.129, 9.734, 19.679], [8.96, 6.215, 23.35], [7.709, 9.708, 21.77], [1.793, 0.961, 19.929], [6.773, 9.435, 18.176], [6.266, 6.212, 18.352], [5.37, 8.024, 18.45], [2.455, 2.717, 21.766], [8.965, 9.712, 23.35], [7.669, 4.467, 23.724], [7.672, 0.967, 23.725], [-0.083, 7.88, 18.156], [2.415, 4.471, 23.72], [1.623, 9.385, 17.777], [3.843, 4.546, 19.909], [6.296, 7.965, 22.254], [2.451, 6.224, 21.764], [-0.07, 2.717, 21.958], [2.419, 0.968, 23.719], [3.708, 6.216, 23.349], [4.859, 0.964, 23.776], [2.567, 6.094, 19.617], [3.457, 5.171, 17.497], [7.669, 7.964, 23.727], [2.638, 2.833, 19.659], [3.039, 3.784, 12.043], [8.542, 1.162, 15.768], [5.957, 0.66, 13.03], [1.722, 3.102, 17.871], [0.205, 8.034, 16.219], [4.39, 2.355, 18.74], [0.205, 1.089, 17.249], [6.256, 1.04, 17.031], [4.497, 8.339, 13.777], [4.357, -0.424, 18.814], [5.439, 0.952, 18.572], [2.414, 4.18, 16.434], [3.167, 4.913, 13.313], [2.128, 0.894, 12.605], [9.115, 0.985, 19.742], [1.719, 8.911, 15.86], [10.019, 0.823, 10.026], [0.089, 4.1, 14.517], [0.755, 0.864, 13.724], [4.705, 4.767, 14.109], [0.573, 4.51, 16.282], [2.12, 8.841, 12.622]]}, "run_times": ["melt and quench of 2 cells with the learned potential PET-MAD, 64 runs (166 atoms): 2,012 to 7,295 s each on 4 vCPUs (AMD EPYC, Intel Xeon).", "r²SCAN relaxation, 128 runs (166 atoms): 103 to 1,021 s each on 16 vCPUs (AMD EPYC, Intel Xeon).", "HSE06 single point, 4 runs (166 atoms): 735 to 802 s each on 16 vCPUs (AMD EPYC, Intel Xeon)."]}